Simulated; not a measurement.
{"formula": "Ag2WO4", "space_group": "Pnnm", "property": "spin–orbit splittings at the band edges", "method": {"name": "r²SCAN with spin–orbit coupling", "program": "dft", "known_error": "In our tests on 11 semiconductors with no atom heavier than tellurium, r²SCAN's split-off energies were typically 5% under the measured ones (in Carrier and Wei, arXiv:cond-mat/0403409), while its gaps are usually too narrow, and its spin splittings have had only one test against measurement (Sakano et al., arXiv:1205.3005)."}, "notes": ["The bands, and so the gap, were made self-consistent with spin–orbit coupling, with no atom moved.", "The crystal has an inversion, which with time reversal keeps every level twofold, so no band's spins are split.", "Coordinates of k are in the reciprocal axes of the conventional cell.", "The remaining notes are on the crystal's structure and ground state.", "r²SCAN puts Cu's and Ag's filled d levels too high, so such a compound's gap is typically 0.8 to 1.5 eV too narrow, and can close."], "structure": {"cell": {"a": 6.169, "b": 10.135, "c": 12.126}, "sites": [["Ag", "2a", 0, 0, 0], ["Ag", "2c", 0, 0.5, 0], ["Ag", "4e", 0, 0, 0.2818], ["Ag", "8h", 0.0118, 0.2456, 0.1489], ["W", "4f", 0, 0.5, 0.3558], ["W", "4g", 0.4858, 0.7262, 0], ["O", "4g", 0.296, 0.3896, 0], ["O", "4g", 0.3391, 0.916, 0], ["O", "8h", 0.1655, 0.6535, 0.3896], ["O", "8h", 0.1857, 0.4227, 0.2637], ["O", "8h", 0.1822, 0.1748, 0.3867]], "relaxed_in": "r²SCAN", "starting_structure": "a calculated one from the Materials Cloud three-dimensional crystals database, as copied in the data set Massive Atomic Diversity"}, "values": {"r²SCAN_gap_without_the_coupling_eV": 1.87, "r²SCAN_gap_with_the_coupling_eV": 1.81, "valence_top_at": "near k = (0, 0.25, 0)", "conduction_bottom_at": "zone-boundary point k = (0, 0.5, 0.5)", "valence_spin_splitting_meV": 0, "valence_spin_splitting_coefficient_α_eV_Å": 0, "conduction_spin_splitting_meV": 0, "conduction_spin_splitting_coefficient_α_eV_Å": 0}, "measured": ["Measured on Ag2WO4 (Fd-3m): band gap 3.21 eV (powder, diffuse reflectance).", "Measured on Ag2WO4 (β): optical gap 2.93 eV (powder, UV-vis diffuse reflectance)."], "ground_state": {"method": "r²SCAN", "program": "dft", "energy_above_hull_meV_per_atom": 0, "magnetic_order": "none"}, "notes_on_the_results": {"notes": ["Without the coupling, neither edge is a threefold level that lies clear of the other bands, so no split-off energy is given."]}, "run_times": {"this_property": ["r²SCAN+SOC single point with band energies (56 atoms, 12 k-points, with a search for the band edges over many further k-points): 62 s on 16 vCPUs (AMD EPYC)."]}}